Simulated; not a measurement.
{"formula": "SmMgPt", "space_group": "P-62m", "property": "pair of antisites", "of": {"defect": "Mg and Sm on each other's sites", "charge": 0}, "method": {"name": "r²SCAN supercell, relaxed in a fixed cell", "program": "our DFT code", "known_error": "It wasn't checked against measurement; in our tests larger cells changed it by up to 0.52 eV, and may change it by more where the two atoms aren't neighbours or leave their sites."}, "notes": ["Two nearby atoms of unlike elements, from among Mg, Pt and Sm, were exchanged in a supercell of 54 atoms that repeats every 11.1 Å, and all atoms were relaxed in the fixed cell.", "An element's sites are numbered in the order in which the structure lists them.", "The values leave out spin–orbit coupling.", "The remaining notes are on the crystal's structure and ground state.", "Sm is calculated as trivalent, with its 4f electrons held in the core, so their moment and levels are left out. Its PAW file is pslibrary's, regenerated with an added f projector that was set by agreement with VASP.", "The ground state's values with spin–orbit coupling are our DFT code's without it, plus the changes that VASP finds in r²SCAN, since our DFT code can't add it with our PAW files that hold 4f electrons in the core."], "structure": {"cell": {"a": 7.466, "c": 4.092}, "sites": [["Sm", "3f", 0.4119, 0, 0], ["Mg", "3g", 0.7588, 0, 0.5], ["Pt", "1a", 0, 0, 0], ["Pt", "2d", "1/3", "2/3", 0.5]], "relaxed_in": "r²SCAN", "starting_structure": "a measured one from the Crystallography Open Database"}, "values": {"energy_to_exchange_two_nearby_atoms_eV": 1.01}, "ground_state": {"method": "r²SCAN", "program": "our DFT code", "energy_above_hull_meV_per_atom": 0, "magnetic_order_without_4f_moments": "none"}, "notes_on_the_results": {"notes": ["The cheapest pair that stays exchanged is Mg–Sm (3.30 Å), whose exchange takes 1.01 eV.", "The mean distance to the atoms that were nearest to each site goes from 2.81 to 2.86 Å with Sm on Mg's site (4 Pt) and from 3.21 to 3.14 Å with Mg on Sm's site (1 Sm, 5 Mg and 5 Pt, which end at 2.90 to 3.34 Å).", "A learned potential (PET-OMat) gave DFT its first guesses, and found no other low minimum by pushing the atoms around this pair, leaving aside any in which it goes back. Also relaxed: Mg–Sm (3.37 Å), 0.13 eV higher; Pt2–Sm (5.68 Å), 4.32 eV higher; Pt2–Sm (6.48 Å), 4.72 eV higher. Part of that comparison is only on the relaxation's coarser k-points. Pt1–Sm (3.08 Å) and Pt2–Sm (3.04 Å) don't count, since on relaxing one of the two atoms goes back to its own site. Further pairs were relaxed only with that potential, which puts Mg–Pt2 (2.89 Å) and Mg–Pt1 (2.73 Å) higher, though it can misrank them, but can't rule out Pt1–Sm (4.39 Å)."]}, "run_times": {"this_property": ["The learned potential PET-OMat, relaxations of a supercell with an antisite pair, 2 runs (54 atoms): 23 s (6 defect positions) and 51 s (3 defect positions) on 16 vCPUs.", "Our DFT code, r²SCAN relaxation in a fixed cell, 8 runs (54 atoms, 3×3×3 k-mesh): from 56 s (4 steps) to 5.6 min (21 steps) on 16 vCPUs, summing to 21 min.", "Our DFT code, r²SCAN single point, 16 runs: from 53 s (9 atoms, 1,050 k-points) to 8.9 min (54 atoms, 3×3×3 k-mesh, spin-polarised) on 16 vCPUs, summing to 78 min.", "Our DFT code, r²SCAN single point (9 atoms, 162 k-points): 20 s on 4 vCPUs (Intel Xeon).", "Together these used 27 vCPU-hours.", "Its runs, timed or not, include those on the perfect crystal."]}}